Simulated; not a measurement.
{"subject": "Diffusion of one Cr adatom at an A step (with a square microfacet) of fcc Co(111)", "series": ["Adatoms at an A step (with a square microfacet) of fcc Co(111), in which the adatom changes", "Cr adatoms at an A step (with a square microfacet) of metals' close-packed faces, in which the substrate's metal changes"], "substrate": "The cell has Co₈₀ and one adatom, in 10.06 × 10.37 Å at 90°, and is 24.0 Å high. It was cut from the fcc crystal (a = 3.557 Å in RPBE), with close-packed rows along x, and its lowest 40 atoms are held. The slab is the vicinal (3 2 2) face, whose straight steps have no kinks and lie only four or five rows apart. In RPBE the slab's moments of over 0.3 μB are all parallel. The clean slab was relaxed in each semilocal method, also from one random shake, which found nothing lower by over 0.02 eV. No other reconstruction was tried, whatever the real face does.", "method": {"RPBE": "Plane-wave PAW in the DFT code, with a cutoff of 420 eV (the middle of a smooth one), 3 × 3 k-points centred on Γ, Gaussian smearing of 0.15 eV extrapolated to zero, and a dipole correction. Spin is collinear, with a free moment. Each site and saddle is converged to 0.03 eV/Å on DFT's own forces, and each saddle's DFT curvature along its path is negative or nearly zero, unless a doubt says otherwise. Forces had an SCF tolerance of 1e-6 eV an atom, which is looser than the default. Each energy had the default, and the program's search for lower electronic states. In a magnetic slab that search keeps the order of the slab's moments.", "r²SCAN+rVV10": "Converged in the same way at its own lattice constant (-1.5%), with a cutoff of 510 eV. RPBE's points didn't give its barriers, so it had a search of its own, from those paths.", "search": "The learned potential PET-OMat-S v1.0.0, corrected to this case's 81 RPBE points, proposed the structures. From 17 unlike places it found 5 sites and traced 6 paths between sites, and 2 exchanges with one surface atom, of which DFT followed the lowest if it came within about 0.6 eV of the hops. Every energy here is DFT's, but which sites a saddle joins, and the stability of each point in other directions, rest on that corrected potential.", "left_out": "The energies have no zero-point or thermal part, and no spin–orbit coupling. The cell is neutral, and the surface has no defects but those named."}, "known_errors": ["Against 5 measured barriers along steps, r²SCAN+rVV10's median error is 35% (0.27 eV), and against 10 measured Ehrlich–Schwoebel barriers it is 0.15 eV (120% of their mean size), with 0.68 eV the worst. PBEsol's are 39% and 136%, and RPBE's 30% and 98%. Always guessing the median measured value would err by 18% and 0.05 eV (44%), so both miss our marks. It was noticed afterwards that one measured descent probably counts from a trap at the step's brink. Counted so, r²SCAN+rVV10's median error falls to 0.10 eV (85%), which still misses. Real steps have kinks, at which descent can be easier. On flat faces, mostly of metals, r²SCAN+rVV10's barriers have a median error of 26% against 87 measurements, which misses our mark of 20%.", "Against 26 measured adsorption energies of metal atoms, nearly all on metals, r²SCAN+rVV10's median error is 26% (0.53 eV; always guessing the measured median gives 15%), and it binds too strongly in 21. That misses our mark of 10%.", "A harder search from other starts, begun on another potential, was made for 7 random cases of this sort (1 slower one had not ended, and may do worse). It changed none of 27 barriers by over 0.03 eV, and 1 more had a value in only one of the searches. Rearranged structures are only met by chance, and it met one over 0.1 eV below the usual search's lowest in none of those cases.", "In 4 random cases at steps, one more layer with a finer k-mesh and more vacuum changed barriers by a mean of 0.02 eV (4% of their mean size) and at most 0.05 eV, and adsorption energies by a mean of 0.01 eV (1% or less of their mean size) and at most 0.01 eV. It changed one case's Ehrlich–Schwoebel barriers by more, from +0.09 to -0.06 eV by a hop, and from -0.07 to -0.16 by exchange. Wider terraces weren't tried. "], "meanings": "An adsorption energy is from the clean slab and the free atom, and is negative where the atom binds. The terrace's hop runs along the step, between the first and second rows behind the edge's own. A barrier for descending counts from the lowest site at the brink, or from the terrace's if the brink has none. An Ehrlich–Schwoebel barrier is the descent's saddle less that of the terrace's hop. In an exchange the adatom takes the place of an atom of the edge, and pushes it out to the step's foot. Exchange on the terrace and along the foot isn't covered, though on some (100) faces it is the terrace's easier move.", "doubts": ["Some of these results are doubtful; see the notes after them."], "energies_eV": {"barrier for hopping on the terrace": {"RPBE": 0.114, "r²SCAN+rVV10": 0.062}, "barrier for hopping along the step's foot": {"RPBE": 0.2, "r²SCAN+rVV10": 0.189}, "barrier for descending by a hop": {"RPBE": 0.476}, "Ehrlich–Schwoebel barrier, by a hop": {"RPBE": 0.437}, "barrier for descending by exchange": {"RPBE": 0.452}, "Ehrlich–Schwoebel barrier, by exchange": {"RPBE": 0.413}, "energy at the step's foot, from the terrace": {"RPBE": -0.614, "r²SCAN+rVV10": -0.594}, "adsorption energy at the step's foot": {"RPBE": -3.078, "r²SCAN+rVV10": -3.297}}, "not_found": ["r²SCAN+rVV10 has no barrier for descending by a hop, as it didn't converge on a saddle at the top of the path.", "r²SCAN+rVV10 has no barrier for descending by exchange, as it didn't converge on a saddle at the top of the path."], "rates_per_second": {"about": "At 25, 100, 250 and 400 °C, for crossing one copy of that saddle from the site that its barrier counts from, by transition-state theory with no tunnelling or recrossing. Every method takes RPBE's prefactors, which treat the adatom alone, on a held slab, as a quantum harmonic oscillator. The prefactors haven't been checked against measurements, and an error of 0.1 eV in a barrier changes a rate 49-fold at 25 °C and 5.6-fold at 400 °C.", "hopping on the terrace": {"prefactor": "2.0e12, 2.0e12, 2.0e12, 2.0e12 (from vibrations of 2.1, 2.2 and 4.8 THz at the site, and 2.2 and 5.0 THz across the saddle)", "note": "The barrier is under 3 kT from 25 °C in r²SCAN+rVV10, and from 250 °C in RPBE. The motion is then no longer by separate hops, and the rate is only a scale.", "RPBE": "2.3e10, 5.7e10, 1.6e11, 2.8e11", "r²SCAN+rVV10": "1.8e11, 2.9e11, 5.0e11, 6.8e11"}, "hopping along the step's foot": {"prefactor": "3.3e12, 3.3e12, 3.3e12, 3.3e12 (from vibrations of 2.8, 3.8 and 4.8 THz at the site, and 3.2 and 4.9 THz across the saddle)", "RPBE": "1.4e9, 6.5e9, 3.9e10, 1.0e11", "r²SCAN+rVV10": "2.1e9, 9.2e9, 4.9e10, 1.3e11"}, "descending by a hop": {"prefactor": "1.8e12, 1.8e12, 1.8e12, 1.8e12 (from vibrations of 1.6, 2.3 and 4.9 THz at the site, and 2.3 and 4.6 THz across the saddle)", "RPBE": "1.6e4, 6.6e5, 4.6e7, 4.8e8"}, "descending by exchange": {"prefactor": "2.0e12, 2.0e12, 2.0e12, 2.0e12 (assumed to be that for hopping on the terrace, so these rates may be tenfold off or more)", "RPBE": "4.5e4, 1.6e6, 8.8e7, 8.2e8"}}, "sites_and_saddles_in_RPBE": {"terrace site": {"nearest_neighbours_A": "1 Co at 2.44, 1 Co at 2.45, 1 Co at 2.47", "distance_beyond_the_edge's_row_A": -2.79, "height_over_the_edge's_row_A": 1.98, "most_displaced_atom_of_the_slab": "Co, by 0.06 Å", "adatom's_Bader_charge_e": 0.5, "adatom's_Hirshfeld_moment_muB_along_the_top_layer's": -4.15, "change_in_the_work_function_eV": -0.67, "atoms_around_the_adatom_A": "Cr 0.00 0.00 0.00; Co -1.30 -1.06 -1.78; Co 1.31 -1.06 -1.78; Co 0.01 1.12 -2.20; Co 0.01 -3.07 -1.36; Co -2.50 1.09 -2.17; Co 2.51 1.09 -2.17; Co 0.01 -0.73 -3.86"}, "saddle on the terrace": {"energy_over_the_terrace_site_eV": 0.114, "nearest_neighbours_A": "2 Co at 2.43, 1 Co at 2.72", "distance_beyond_the_edge's_row_A": -4.04, "height_over_the_edge's_row_A": 2.05, "most_displaced_atom_of_the_slab": "Co, by 0.06 Å", "adatom's_Bader_charge_e": 0.51, "adatom's_Hirshfeld_moment_muB_along_the_top_layer's": -4.27, "change_in_the_work_function_eV": -0.66, "adatom's_rough_share_of_the_motion_along_the_path": 0.97, "atoms_around_the_adatom_A": "Cr 0.00 0.00 0.00; Co 1.30 -0.15 -2.04; Co -1.30 -0.15 -2.04; Co 0.00 -2.23 -1.56; Co 0.00 1.97 -2.39; Co 2.51 -2.27 -1.59; Co -2.52 -2.27 -1.59; Co 2.52 1.99 -2.44; Co -2.52 1.98 -2.44; Co 0.00 0.17 -4.11"}, "site at the brink": {"energy_over_the_terrace_site_eV": 0.075, "nearest_neighbours_A": "1 Co at 2.40, 2 Co at 2.53", "distance_beyond_the_edge's_row_A": -0.9, "height_over_the_edge's_row_A": 2.01, "most_displaced_atom_of_the_slab": "Co, by 0.07 Å", "adatom's_Bader_charge_e": 0.45, "adatom's_Hirshfeld_moment_muB_along_the_top_layer's": -4.25, "change_in_the_work_function_eV": -0.66, "atoms_around_the_adatom_A": "Cr 0.00 0.00 0.00; Co 0.00 0.86 -2.24; Co 1.26 -1.28 -1.78; Co -1.27 -1.28 -1.78; Co 2.49 0.81 -2.16; Co -2.50 0.81 -2.16; Co 0.00 -1.03 -3.85; Co 1.26 2.95 -2.60; Co -1.26 2.95 -2.60"}, "saddle of the descent by a hop": {"energy_over_the_terrace_site_eV": 0.552, "nearest_neighbours_A": "2 Co at 2.41", "distance_beyond_the_edge's_row_A": 0.98, "height_over_the_edge's_row_A": 1.79, "most_displaced_atom_of_the_slab": "Co, by 0.03 Å", "adatom's_Bader_charge_e": 0.41, "adatom's_Hirshfeld_moment_muB_along_the_top_layer's": -4.45, "change_in_the_work_function_eV": -0.67, "adatom's_rough_share_of_the_motion_along_the_path": 0.97, "atoms_around_the_adatom_A": "Cr 0.00 0.00 0.00; Co 1.26 0.63 -1.95; Co -1.27 0.63 -1.95; Co 0.00 2.70 -2.31; Co 1.26 -1.27 -3.50; Co -1.26 -1.27 -3.50; Co 0.00 0.86 -4.01"}, "saddle of the descent by exchange": {"energy_over_the_terrace_site_eV": 0.528, "nearest_neighbours_A": "1 Co at 2.37, 1 Co at 2.45, 1 Co at 2.46, 1 Co at 2.77", "distance_beyond_the_edge's_row_A": -0.62, "height_over_the_edge's_row_A": 1.43, "most_displaced_atom_of_the_slab": "Co, by 1.18 Å, with its neighbours 1 Co at 2.19, 1 Co at 2.34, 1 Cr at 2.37, 1 Co at 2.50, 1 Co at 2.60 Å", "adatom's_Bader_charge_e": 0.45, "adatom's_Hirshfeld_moment_muB_along_the_top_layer's": -3.89, "change_in_the_work_function_eV": -0.32, "adatom's_rough_share_of_the_motion_along_the_path": 0.2, "atoms_around_the_adatom_A": "Cr 0.00 0.00 0.00; Co -0.57 -1.94 -1.24; Co 1.22 1.29 -1.68; Co -1.31 1.27 -1.66; Co 2.35 -0.82 -1.22; Co -2.60 -0.77 -1.20; Co 1.19 -0.66 -3.27; Co -1.26 -0.64 -3.26; Co -0.03 3.36 -2.10; Co -0.04 1.49 -3.77"}, "site at the step's foot": {"energy_over_the_terrace_site_eV": -0.614, "nearest_neighbours_A": "2 Co at 2.52, 1 Co at 2.55, 2 Co at 2.58", "distance_beyond_the_edge's_row_A": 2.28, "height_over_the_edge's_row_A": 0.11, "most_displaced_atom_of_the_slab": "Co, by 0.03 Å", "adatom's_Bader_charge_e": 0.54, "adatom's_Hirshfeld_moment_muB_along_the_top_layer's": -3.91, "change_in_the_work_function_eV": -0.27, "atoms_around_the_adatom_A": "Cr 0.00 0.00 0.00; Co 1.28 0.32 -2.14; Co -1.29 0.32 -2.14; Co 0.00 -1.82 -1.79; Co 1.25 2.19 -0.55; Co -1.26 2.19 -0.55; Co 2.50 -1.81 -1.77; Co -2.51 -1.81 -1.77; Co 0.00 2.46 -2.60"}, "saddle along the step's foot": {"energy_over_the_terrace_site_eV": -0.414, "nearest_neighbours_A": "1 Co at 2.38, 1 Co at 2.55, 1 Co at 2.61, 1 Co at 2.62", "distance_beyond_the_edge's_row_A": 2.59, "height_over_the_edge's_row_A": 0.03, "most_displaced_atom_of_the_slab": "Co, by 0.17 Å", "adatom's_Bader_charge_e": 0.54, "adatom's_Hirshfeld_moment_muB_along_the_top_layer's": -4.02, "change_in_the_work_function_eV": -0.3, "adatom's_rough_share_of_the_motion_along_the_path": 0.92, "atoms_around_the_adatom_A": "Cr 0.00 0.00 0.00; Co 0.02 0.70 -2.28; Co 0.02 2.48 -0.58; Co -1.24 -1.48 -1.75; Co 1.28 -1.48 -1.75; Co -2.48 0.64 -2.07; Co 2.52 0.64 -2.07; Co -2.47 2.52 -0.52; Co 2.51 2.52 -0.52; Co 0.02 -3.61 -1.33; Co -1.26 2.80 -2.61; Co 1.30 2.80 -2.61; Co 0.02 -1.19 -3.87"}}, "clean_surface": {"work_function_eV": {"RPBE": 4.56, "r²SCAN+rVV10": 4.88}, "largest_Hirshfeld_moment_of_an_atom_muB": {"RPBE": 1.95, "r²SCAN+rVV10": 1.96}}, "free_atom": {"moment_muB": {"RPBE": 6.0, "r²SCAN+rVV10": 6.0}}, "notes_on_the_results": {"doubts": ["The search in RPBE ended with a site or path that DFT hadn't converged and that might change a barrier."]}, "run_times": ["r²SCAN+rVV10 relaxation of a bulk metal in the DFT code (1 atoms): 13 s on 8 vCPUs (AMD EPYC).", "r²SCAN+rVV10 relaxation of a clean slab (80 atoms): 780 s on 16 vCPUs (AMD EPYC).", "RPBE relaxation of a bulk metal in the DFT code (1 atoms): 6 s on 8 vCPUs (AMD EPYC).", "RPBE relaxation of a clean slab, 2 runs (80 atoms): 115 to 316 s each on 16 vCPUs (AMD EPYC, AMD EPYC 9755).", "search for sites and paths on the learned potential PET-OMat-S v1.0.0 (81 atoms): 294 s on 8 vCPUs (Intel Xeon).", "RPBE single points that steer the search in the DFT code, 6 runs (81 atoms): 21 to 30 s each on one H100.", "search for sites and paths on the learned potential PET-OMat-S v1.0.0, corrected to the DFT points so far, 14 runs (81 atoms): 279 to 5,458 s each on 8 vCPUs (AMD EPYC, Intel Xeon).", "RPBE points that settle a minimum, and its search for lower states, in the DFT code, 4 runs (81 atoms): 34 to 79 s each on one H100.", "RPBE points that settle a saddle, and its search for lower states, in the DFT code, 6 runs (81 atoms): 44 to 159 s each on one H100.", "RPBE single point of a clean slab, with the search for lower states, in the DFT code (80 atoms): 1,162 s on 16 vCPUs (Intel Xeon).", "RPBE states of a free atom in the DFT code (1 atoms): 10 s on 8 vCPUs (AMD EPYC).", "RPBE single points for the adatom's vibrations in the DFT code, 6 runs (81 atoms): 27 to 52 s each on one H100.", "r²SCAN+rVV10 single point of a clean slab, with the search for lower states, in the DFT code (80 atoms): 1,119 s on 16 vCPUs (AMD EPYC).", "r²SCAN+rVV10 states of a free atom in the DFT code (1 atoms): 31 s on 8 vCPUs (AMD EPYC).", "r²SCAN+rVV10 points that settle a minimum, and its search for lower states, in the DFT code, 17 runs (81 atoms): 46 to 271 s each on one H100.", "r²SCAN+rVV10 points that settle a saddle, and its search for lower states, in the DFT code, 21 runs (81 atoms): 47 to 357 s each on one H100.", "r²SCAN+rVV10 single points that steer the search in the DFT code, 6 runs (81 atoms): 21 to 58 s each on one H100.", "search for sites and paths on the learned potential PET-OMat-S v1.0.0, corrected to the DFT points so far, 3 runs (81 atoms): 804 to 2,257 s each on 16 vCPUs (AMD EPYC)."]}